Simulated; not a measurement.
{"material": "amorphous SiO₂/largely crystalline HfO₂ with an oxide layer of 50% Ag and 50% Sn", "family": "dipole layers between amorphous silica and largely crystalline hafnia", "design": {"dopant": "Ag", "codopant": "Sn", "share": 50}, "added_cations_1e14_per_cm2": {"Ag": 3.63, "Sn": 3.63}, "method": "Learned potentials made this structure. NEP89 quenched the two films, and PET-MAD relaxed them, and then, with every mass set to 25 u, melted the middle of the stack at 5000 K, held it at 3200 K for 4.5 ps, cooled it to 1400 K in 9 ps and then to 100 K, and relaxed it. r²SCAN at 500 eV (PAW, Γ point, dipole correction) then relaxed it for up to 12 steps, towards 0.12 eV/Å. Atoms tagged 0 stayed where the potentials put them, and those tagged 2 moved as one body. The undoped stacks' and crystalline oxides' values were calculated beforehand in the DFT code, with the same PAW files. A threshold shift is the vacuum step of a blank, which is the same stack with a layer of HfO₂, less this stack's.", "check_against_measurements": "This method missed its check: for six elements, differences between mean shifts were 0.32 V off, where 0.25 was allowed and predicting no change gives 0.44. That supports a large change's direction, and not its size. The other quantities are unchecked. No measured shift was compared for Ag. No measured shift was compared for Sn.", "limits": "There is no silicon channel, gate metal or fixed charge, and the layer was put at the interface by hand. The potentials have no explicit long-range electrostatics. PET-MAD's energies favour large dipoles more than r²SCAN's do, so it probably exaggerates differences between layers. The slab's free faces can set its gap. The melt's height is fixed by an assumed volume for each oxide, which the added thickness mostly repeats.", "note": "This is one small glass. Its step scatters from glass to glass by 0.6 to 1.2 V, depending on the layer, so only the mean of many is a prediction. A state's shares are as the DFT code divides it among the atoms, and another division would give other shares.", "zero_of_the_shifts": "The blank only adds HfO₂ to HfO₂, which should shift nothing, yet its vacuum step lies 0.26 ± 0.05 V from that of the stack with no layer, for an unknown cause. So the zero of these shifts is unsure by about that much, and those from the blank were mostly more negative than the measured ones.", "threshold_shift_of_all_cells_V": {"mean": -0.548, "standard_error": 0.089, "cells": 108, "mean_from_the_stack_with_no_layer": -0.274}, "r2SCAN": {"vacuum_step_hafnia_less_silica_eV": -0.543, "slab_gap_eV": 1.453, "highest_filled_state_shares": {"O": 0.42, "Si": 0.0, "Hf": 0.04, "Sn": 0.0, "Ag": 0.54}, "lowest_empty_state_shares": {"O": 0.42, "Si": 0.01, "Hf": 0.03, "Sn": 0.09, "Ag": 0.45}, "threshold_shift_V": -1.248, "largest_force_left_eV_per_angstrom": 0.117, "dopants": {"Ag": {"effective_coordination_number": 3.18, "oxygen_bond_angstrom": 2.353, "share_of_its_oxygens_on_Si": 0.14, "share_of_its_oxygens_on_Hf": 0.79}, "Sn": {"effective_coordination_number": 5.01, "oxygen_bond_angstrom": 2.034, "share_of_its_oxygens_on_Si": 0.35, "share_of_its_oxygens_on_Hf": 0.65}}, "Si_O_Si_bridges": 44, "oxygens_on_one_Si": 8, "O_O_bonds": 0}, "structure_from_the_learned_potentials": {"cell_angstrom": [10.5, 10.5, 29.0], "elements": "O O Si O Si O Si O O O O Si O Si O O Si O O O O O O Si O O O O Si O O O Si Si Si O O Si O O Si O Si O O Si Si O O Si O Si Si O Si Si O O O O O O O O O O O Si O O Si Si Hf O O Hf O Hf Hf O O O O O O Hf O Hf O O O O O Hf Hf O Hf Hf O O Hf Hf O O Hf Hf Hf O O Hf O Hf O O O O O O Hf Hf O O O Hf O Hf O O O O O O O O O O O O Hf O O O Hf Hf Sn O Ag O Sn Sn O O O Sn Ag Ag Ag O O O O O", "tags": "111000110001001010101111110011110111101001001100010100001011100110110101222222112212222211212222122111211211212111222212121211211121111121121121111111111111111111", "positions_angstrom": [[7.118, 2.776, 10.595], [3.339, 5.535, 10.377], [0.579, 7.612, 11.295], [10.055, 2.446, 9.125], [4.059, 4.326, 6.175], [10.076, 6.903, 7.967], [0.914, 3.632, 12.89], [7.473, 0.015, 17.186], [9.13, 8.247, 6.088], [6.52, 6.773, 7.93], [8.006, 0.011, 6.02], [4.394, 8.914, 10.795], [5.602, 4.932, 6.109], [1.937, 6.441, 5.867], [1.198, 7.125, 9.906], [5.473, 0.71, 6.757], [6.493, 5.578, 12.042], [7.048, 4.171, 8.162], [7.136, 7.029, 12.417], [9.766, 10.467, 7.873], [9.088, 0.547, 10.43], [5.557, 8.091, 10.033], [3.474, 9.659, 9.666], [3.001, 0.694, 9.527], [4.872, 3.634, 9.572], [9.569, 6.976, 11.788], [3.003, 5.303, 5.329], [2.064, 6.485, 7.492], [9.796, 10.237, 11.627], [7.22, 4.257, 12.775], [2.068, 3.475, 9.412], [5.055, 5.415, 12.609], [3.913, 1.186, 6.601], [8.207, 7.9, 11.568], [6.431, 3.938, 9.638], [5.049, 10.074, 11.78], [1.251, 7.106, 12.677], [9.46, 9.825, 6.383], [6.734, 5.324, 10.47], [7.665, 1.368, 8.215], [1.809, 9.397, 6.124], [8.079, 7.9, 9.962], [6.841, 5.403, 7.106], [6.835, 9.361, 8.133], [8.528, 9.344, 12.209], [0.922, 2.526, 9.984], [6.793, 7.977, 8.989], [0.389, 10.054, 5.599], [3.007, 0.001, 5.892], [4.376, 1.024, 12.019], [3.948, 2.685, 5.883], [3.428, 4.378, 9.28], [1.074, 7.456, 8.328], [0.328, 6.162, 5.562], [9.141, 1.09, 8.889], [9.542, 6.713, 6.44], [1.102, 2.446, 14.003], [3.537, 4.511, 7.656], [3.905, 1.539, 10.582], [5.548, 2.03, 12.614], [0.525, 2.966, 11.476], [3.166, 1.264, 8.047], [1.465, 8.93, 7.687], [8.213, 2.07, 13.13], [3.509, 8.0, 11.717], [2.218, 7.992, 5.362], [0.262, 0.425, 12.715], [7.035, 2.649, 12.204], [8.254, 5.712, 6.327], [1.477, 0.985, 9.988], [6.946, 0.243, 7.263], [1.517, 0.916, 13.633], [9.876, 8.744, 23.234], [2.872, 2.247, 21.665], [8.121, 4.651, 23.66], [8.124, 0.837, 22.145], [9.87, 2.249, 21.662], [4.623, 0.837, 22.148], [2.887, 5.149, 19.127], [4.638, 0.864, 19.995], [2.872, 7.495, 21.648], [1.124, 9.889, 23.666], [8.098, 6.472, 20.064], [8.127, 9.893, 23.666], [9.874, 4.967, 21.846], [6.374, 8.746, 23.238], [6.372, 10.222, 21.856], [1.125, 6.082, 22.128], [4.136, 3.496, 19.319], [9.573, 1.844, 18.418], [4.62, 9.892, 23.671], [1.004, 0.989, 20.045], [9.879, 7.495, 21.646], [2.874, 3.5, 23.246], [6.373, 3.503, 23.242], [8.121, 2.207, 23.618], [10.237, 5.138, 16.791], [9.872, 3.501, 23.244], [9.875, 10.221, 21.85], [1.277, 6.179, 20.009], [2.682, 6.562, 16.152], [10.029, 3.222, 19.777], [4.625, 2.205, 23.622], [2.472, 8.351, 16.927], [6.373, 6.979, 19.123], [1.124, 0.836, 22.144], [9.9, 10.308, 19.264], [4.015, 5.85, 17.463], [1.123, 7.446, 23.604], [9.975, 7.083, 19.425], [1.124, 4.645, 23.662], [3.247, 6.136, 12.378], [1.677, 10.464, 14.889], [5.504, 8.834, 19.07], [6.374, 4.968, 21.84], [8.126, 7.453, 23.599], [6.369, 2.248, 21.661], [2.875, 4.965, 21.848], [6.274, 3.643, 19.749], [8.124, 6.086, 22.126], [3.669, 6.633, 14.45], [4.625, 4.649, 23.662], [8.142, 3.548, 20.216], [2.873, 8.744, 23.236], [2.662, 0.962, 17.71], [8.576, 8.572, 16.747], [1.119, 2.202, 23.619], [4.632, 6.125, 20.013], [9.861, 7.065, 17.343], [3.069, 1.022, 13.005], [6.376, 7.498, 21.648], [0.894, 6.068, 15.262], [0.666, 8.789, 19.424], [6.493, 2.121, 18.391], [8.08, 0.471, 20.091], [10.192, 10.075, 17.182], [4.627, 7.452, 23.599], [1.675, 5.139, 17.377], [6.352, 0.082, 19.159], [2.873, 10.22, 21.852], [9.81, 4.911, 18.695], [8.613, 8.709, 18.884], [4.624, 6.084, 22.127], [2.851, 1.886, 19.477], [10.03, 6.641, 13.972], [6.922, 2.934, 15.605], [5.521, 4.465, 16.562], [0.308, 9.146, 10.986], [8.503, 3.667, 14.421], [8.039, 1.961, 17.092], [10.092, 4.513, 13.318], [9.472, 3.174, 16.144], [6.561, 5.051, 18.453], [1.625, 10.085, 16.798], [3.057, 8.544, 19.56], [5.575, 7.078, 15.462], [4.792, 2.455, 14.858], [8.712, 5.536, 15.168], [9.24, 8.236, 14.848], [1.594, 3.512, 19.495], [2.241, 4.477, 12.86], [6.923, 7.508, 17.086]]}, "structure_after_r2SCAN": {"cell_angstrom": [10.5, 10.5, 29.0], "elements": "O O Si O Si O Si O O O O Si O Si O O Si O O O O O O Si O O O O Si O O O Si Si Si O O Si O O Si O Si O O Si Si O O Si O Si Si O Si Si O O O O O O O O O O O Si O O Si Si Hf O O Hf O Hf Hf O O O O O O Hf O Hf O O O O O Hf Hf O Hf Hf O O Hf Hf O O Hf Hf Hf O O Hf O Hf O O O O O O Hf Hf O O O Hf O Hf O O O O O O O O O O O O Hf O O O Hf Hf Sn O Ag O Sn Sn O O O Sn Ag Ag Ag O O O O O", "tags": "111000110001001010101111110011110111101001001100010100001011100110110101222222112212222211212222122111211211212111222212121211211121111121121121111111111111111111", "positions_angstrom": [[7.118, 2.724, 10.554], [3.352, 5.507, 10.354], [0.577, 7.53, 11.29], [10.055, 2.446, 9.125], [4.059, 4.326, 6.175], [10.076, 6.903, 7.967], [0.973, 3.52, 12.874], [7.607, -0.313, 17.103], [9.13, 8.247, 6.088], [6.52, 6.773, 7.93], [8.006, 0.011, 6.02], [4.385, 8.861, 10.78], [5.602, 4.932, 6.109], [1.937, 6.441, 5.867], [1.213, 7.091, 9.891], [5.473, 0.71, 6.757], [6.52, 5.494, 12.051], [7.048, 4.171, 8.162], [7.151, 6.949, 12.425], [9.766, 10.467, 7.873], [9.101, 0.497, 10.414], [5.539, 8.048, 10.006], [3.471, 9.614, 9.647], [3.002, 0.649, 9.51], [4.874, 3.589, 9.552], [9.576, 6.885, 11.756], [3.003, 5.303, 5.329], [2.064, 6.485, 7.492], [9.792, 10.177, 11.621], [7.25, 4.163, 12.767], [2.071, 3.447, 9.396], [5.073, 5.294, 12.572], [3.913, 1.186, 6.601], [8.225, 7.825, 11.581], [6.431, 3.907, 9.629], [5.062, 10.017, 11.748], [1.262, 6.982, 12.648], [9.46, 9.825, 6.383], [6.749, 5.274, 10.471], [7.665, 1.368, 8.215], [1.809, 9.397, 6.124], [8.064, 7.876, 9.974], [6.841, 5.403, 7.106], [6.835, 9.361, 8.133], [8.533, 9.28, 12.209], [0.94, 2.477, 9.96], [6.793, 7.977, 8.989], [0.389, 10.054, 5.599], [3.007, 0.001, 5.892], [4.394, 0.966, 11.989], [3.948, 2.685, 5.883], [3.435, 4.342, 9.274], [1.074, 7.456, 8.328], [0.328, 6.162, 5.562], [9.141, 1.09, 8.889], [9.542, 6.713, 6.44], [1.175, 2.348, 14.001], [3.537, 4.511, 7.656], [3.904, 1.493, 10.563], [5.561, 1.974, 12.576], [0.587, 2.843, 11.471], [3.166, 1.264, 8.047], [1.465, 8.93, 7.687], [8.23, 1.95, 13.041], [3.502, 7.948, 11.706], [2.218, 7.992, 5.362], [0.263, 0.369, 12.704], [7.047, 2.58, 12.16], [8.254, 5.712, 6.327], [1.471, 0.928, 9.932], [6.946, 0.243, 7.263], [1.548, 0.814, 13.608], [10.012, 8.339, 23.149], [3.008, 1.842, 21.58], [8.257, 4.246, 23.576], [8.26, 0.431, 22.061], [10.006, 1.844, 21.578], [4.759, 0.431, 22.064], [3.011, 4.795, 19.055], [4.765, 0.5, 19.908], [3.008, 7.089, 21.564], [1.26, 9.483, 23.581], [8.236, 6.108, 19.979], [8.263, 9.488, 23.582], [10.01, 4.562, 21.761], [6.51, 8.34, 23.153], [6.508, 9.816, 21.772], [1.262, 5.677, 22.044], [4.262, 3.143, 19.206], [9.682, 1.518, 18.332], [4.756, 9.487, 23.587], [1.152, 0.617, 19.948], [10.015, 7.09, 21.561], [3.01, 3.095, 23.162], [6.509, 3.098, 23.157], [8.258, 1.802, 23.533], [10.378, 4.816, 16.729], [10.008, 3.096, 23.16], [10.011, 9.816, 21.766], [1.407, 5.804, 19.928], [2.781, 6.311, 16.103], [10.151, 2.873, 19.71], [4.761, 1.8, 23.537], [2.602, 8.117, 16.829], [6.504, 6.615, 19.057], [1.26, 0.43, 22.06], [10.038, 9.963, 19.204], [4.15, 5.586, 17.39], [1.26, 7.041, 23.52], [10.108, 6.729, 19.357], [1.26, 4.24, 23.578], [3.276, 6.067, 12.369], [1.716, 10.305, 14.817], [5.634, 8.469, 18.996], [6.51, 4.563, 21.756], [8.263, 7.047, 23.515], [6.505, 1.842, 21.577], [3.012, 4.56, 21.764], [6.399, 3.285, 19.708], [8.26, 5.68, 22.042], [3.733, 6.527, 14.398], [4.761, 4.244, 23.578], [8.273, 3.206, 20.169], [3.01, 8.338, 23.152], [2.797, 0.703, 17.588], [8.692, 8.261, 16.709], [1.256, 1.797, 23.534], [4.775, 5.723, 19.938], [9.996, 6.739, 17.271], [3.095, 0.94, 12.976], [6.512, 7.093, 21.563], [1.005, 5.798, 15.19], [0.78, 8.425, 19.385], [6.612, 1.771, 18.337], [8.213, 0.114, 20.007], [10.336, 9.735, 17.129], [4.763, 7.046, 23.515], [1.819, 4.814, 17.288], [6.483, -0.284, 19.09], [3.01, 9.814, 21.768], [9.95, 4.548, 18.607], [8.737, 8.371, 18.821], [4.76, 5.679, 22.043], [2.992, 1.546, 19.405], [10.107, 6.401, 13.949], [6.988, 2.664, 15.573], [5.608, 4.204, 16.521], [0.301, 9.071, 11.002], [8.532, 3.46, 14.406], [8.136, 1.649, 17.026], [10.113, 4.361, 13.251], [9.562, 2.859, 16.047], [6.699, 4.678, 18.396], [1.747, 9.843, 16.702], [3.171, 8.192, 19.474], [5.668, 6.879, 15.428], [4.707, 2.418, 14.782], [8.784, 5.294, 15.168], [9.323, 7.992, 14.775], [1.726, 3.164, 19.452], [2.278, 4.395, 12.82], [7.059, 7.172, 17.034]]}, "run_times": ["melt and quench of 2 cells with the learned potential PET-MAD, 64 runs (162 atoms): 2,588 to 4,811 s each on 4 vCPUs (AMD EPYC, Intel Xeon).", "r²SCAN relaxation, 127 runs (162 atoms): 123 to 1,212 s each on 16 vCPUs (AMD EPYC, Intel Xeon).", "HSE06 single point, 3 runs (162 atoms): 427 to 565 s each on 16 vCPUs (AMD EPYC)."]}